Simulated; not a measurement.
{"formula": "VRu3Ir", "space_group": "P2_1/m", "property": "magnetic ground state among collinear orders", "method": {"name": "r²SCAN", "program": "dft", "known_error": "On metals of V to Ni other than oxides and halides in our tests, it told rightly whether a magnet has a net moment or is an antiferromagnet in 82 of 96, made strong magnets' net moments 14% too large on average, and gave moments to 13 of 22 that have no magnetic order. Its competing phases and elements may have used any of our builds. Put on one zero, their energies agreed within 0.13 meV per atom in nine of ten, but about one magnetic run in fifty ended in another state."}, "notes": ["The moments are spins alone, and a site's is that within a sphere whose radius is about 0.4 of its atom's shortest bond.", "A label such as Ru1 counts that element's sites, in the structure's order.", "The values with spin–orbit coupling rest on a further run, with no atom moved and the spins started along c. All the others leave it out.", "The polarisation is averaged over about 0.1 eV.", "Moments that are too large can reverse the polarisation's sign, as they do in iron.", "In our tests r²SCAN made most magnetic metals' net moments too large, a few by over half. A weak moment can be several times too large, and even a large one may not be real."], "caution": "Some of these results are doubtful; see the notes after them.", "structure": {"cell": {"a": 4.656, "b": 4.298, "c": 7.169, "beta": 108.4}, "sites": [["V", "2e", 0.0179, 0.25, 0.3896], ["Ru", "2e", 0.2326, 0.25, 0.7999], ["Ru", "2e", 0.6337, 0.25, 0.5965], ["Ru", "2e", 0.8341, 0.25, 0.9934], ["Ir", "2e", 0.4276, 0.25, 0.2028]], "relaxed_in": "r²SCAN", "starting_structure": "a calculated one from the Alexandria database"}, "values": {"magnetic_order": "ferromagnetic", "kind_of_order_is_decided_in_this_method": false, "net_moment_μB_per_formula_unit": 0.44, "magnetisation_T": 0.075, "site_moments_μB": {"V": 0.57, "Ru1": -0.11, "Ru2": -0.05, "Ir": -0.04}, "spin_polarisation_at_fermi_level_percent": 15, "with_spin_orbit": {"sizes_of_spin_moments_μB": {"V": 0.55}, "net_spin_moment_μB_per_formula_unit": 0.43}, "without_it_on_the_same_k_points": {"sizes_of_spin_moments_μB": {"V": 0.55}, "net_spin_moment_μB_per_formula_unit": 0.43}, "list_of_orders": [{"order": "parallel spins", "energy_meV_per_magnetic_atom": 0}, {"order": "spins opposed in none of the V–V pairs at 2.71 Å, all at 4.66 Å and half at 5.93 Å", "energy_meV_per_magnetic_atom": 0.3}, {"order": "spins opposed in none of the V–V pairs at 2.71 Å, none at 4.66 Å and half at 5.93 Å", "energy_meV_per_magnetic_atom": 0.8}, {"order": "spins opposed in none of the V–V pairs at 2.71 Å, all at 4.66 Å and all at 5.93 Å", "energy_meV_per_magnetic_atom": 1.2}]}, "ground_state": {"method": "r²SCAN", "program": "dft", "energy_above_hull_meV_per_atom": 84}, "notes_on_the_results": {"notes": ["By their coarse meshes of k-points, the list's energies can be several meV off.", "The magnetic order is undecided, since the lowest states are too close to rank with confidence. One of them has opposed spins and no net moment, and the values are for another.", "This is the lowest state found from 14 collinear starts. The list's distances and energies, per V, are from rougher runs with fewer k-points, on the structure relaxed from parallel spins. With the two compared states relaxed and with the full k-points, the best other state lies 0.2 meV per V higher. The list leaves out further states, from +9.0 up."]}}